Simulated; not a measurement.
{"formula": "TlCo2SnCl8", "space_group": "R-3", "property": "electric field gradients and quadrupole couplings", "method": {"name": "r²SCAN+U+rVV10 (U = 2.3 eV on Co)", "program": "dft", "known_error": "In our tests on 74 crystals, none a known magnet or with a U, 83 quadrupole couplings lay typically 10% from the measured ones, but small ones can be far off, and in four salts with nearly degenerate d orbitals Fe's Mössbauer splittings were mostly 1.6 to 3 times too large."}, "notes": ["The gradients are for atoms at rest. Vzz is the tensor's principal value of largest size. A coupling is the size of eQVzz/h, for the isotope's tabulated quadrupole moment Q (Stone, IAEA, INDC(NDS)-0833, 2021). A site's number counts its element's sites in the structure's order.", "Spin–orbit coupling is left out, which can move the gradients at and beside Tl and Sn. In our tests it moved some heavy elements' by next to nothing, and Bi's in Bi₂Se₃ by over half.", "We haven't compared a gradient at Tl with measurement, so the known error doesn't cover it.", "The gradients are those of the magnetic state, whose order, uneven filling of the orbitals or slight distortion can give a site a gradient or an asymmetry that the structure's symmetry forbids. Where it makes a site's atoms differ, the largest is given. An NQR line leaves out the hyperfine field of that order, which would split it.", "The remaining notes are on the crystal's structure and ground state.", "In our tests on five chlorides and bromides, the gap in r²SCAN with a U was up to 1.5 eV too narrow.", "r²SCAN+U+rVV10 can choose the wrong magnetic order, or give one to a crystal that really has none."], "caution": "The crystal's structure or ground state is in some doubt; see the notes after the results.", "values": {"sites": {"Tl": {"Vzz_1e21_V_per_m2": 3.65, "asymmetry": 0.0}, "Co": {"Vzz_1e21_V_per_m2": 0.27, "asymmetry": 0.0, "isotope": "59Co", "quadrupole_coupling_size_MHz": 2.7, "highest_NQR_line_MHz": 0.579}, "Sn": {"Vzz_1e21_V_per_m2": -0.73, "asymmetry": 0.0}, "Cl1": {"Vzz_1e21_V_per_m2": 9.52, "asymmetry": 0.0, "Vzz_axis": "along c (towards a neighbouring Co)", "isotope": "35Cl", "quadrupole_coupling_size_MHz": 18.8, "highest_NQR_line_MHz": 9.4}, "Cl2": {"Vzz_1e21_V_per_m2": 13.4, "asymmetry": 0.75, "Vzz_axis": "at 41° to its shortest bond (to Co)", "isotope": "35Cl", "quadrupole_coupling_size_MHz": 26.4, "highest_NQR_line_MHz": 14.4}}}, "structure": {"cell": {"a": 6.272, "c": 26.936}, "sites": [["Tl", "3a", 0, 0, 0], ["Co", "6c", 0, 0, 0.2507], ["Sn", "3b", 0, 0, 0.5], ["Cl", "6c", 0, 0, 0.3324], ["Cl", "18f", -0.019, 0.3291, 0.4435]], "relaxed_in": "r²SCAN+U+rVV10 (U = 2.3 eV on Co)", "starting_structure": "a calculated one from the Alexandria database"}, "ground_state": {"method": "r²SCAN+U+rVV10", "program": "dft", "energy_above_hull_meV_per_atom": 130, "magnetic_order": "antiferromagnetic"}, "notes_on_the_results": {"notes": ["By Löwdin's projections, Cl1's p orbital along the axis of Vzz holds 1.76 electrons, and the two across it 1.90 each on average; Cl2's p orbital along the axis of Vzz holds 1.67 electrons, and the two across it 1.90 each on average. These counts move charge from anions to cations, so they compare only between sites with like neighbours, and to about 0.03 electron. In our tests such counts followed large changes of a gradient, but not always those of about 10%.", "The remaining notes are on the crystal's structure and ground state.", "The electrons with a U may settle in several states, and this is the lowest that a search found in this cell."]}, "run_times": {"this_property": ["r²SCAN+U+rVV10 single point with electric field gradients (24 atoms, 100 k-points, spin-polarised): 58 s on 16 vCPUs (Intel Xeon).", "r²SCAN+U+rVV10 single point (24 atoms, 100 k-points, spin-polarised): 55 s on 16 vCPUs (Intel Xeon).", "Together these used 30 vCPU-minutes."]}}